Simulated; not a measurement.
{"formula": "ScNiAl5", "space_group": "P4/mmm", "property": "relaxed structure and formation energy", "method": {"name": "r²SCAN", "program": "dft", "known_error": "On alloys and other crystals with few anions or none in our tests, it missed measured formation enthalpies by 0.05 eV per atom and volumes by 1.5% on average. Its competing phases and elements may have used any of our builds. Put on one zero, their energies agreed within 0.13 meV per atom in nine of ten, but about one magnetic run in fifty ended in another state."}, "notes": ["A learned potential took the relaxation's first steps, and DFT finished it. No distortion of lower symmetry was looked for, except any that an order of spins or orbitals brings, so the crystal may be unstable against one.", "The hull is built from a list of measured and predicted phases of these elements, in the same method. Most of those were relaxed by a learned potential and then loosely by DFT, which in a few left the potential's cell as it was.", "In our tests the cohesive energies of 22 transition metals missed by 0.4 eV per atom on average, and a compound carries its elements' errors in proportion.", "The states at the Fermi level are averaged over about 0.1 eV.", "A label such as Al1 counts that element's sites, in the structure's order.", "The formation energy is relative to hcp Sc (ferromagnetic in r²SCAN, unlike the real metal; the moments lower that metal by about 40 meV per Sc atom), ferromagnetic fcc Ni and fcc Al.", "Our list of phases has no other structure of this formula, so none was compared."], "values": {"formation_energy_eV_per_atom": -0.507, "energy_above_hull_meV_per_atom": 11, "cohesive_energy_eV_per_atom": 4.31, "band_gap_eV": 0.0, "states_at_fermi_level_per_eV_per_atom": 0.29, "unenhanced_sommerfeld_coefficient_mJ_per_K2_per_mol_of_atoms": 0.68, "density_g_per_cm3": 3.52, "volume_Å3_per_atom": 16.06, "magnetic_order": "none", "dimensions_of_bonding": 3, "is_polar": false, "nearest_neighbours_Å": {"Ni–Al": 2.45, "Al–Al": 2.64, "Sc–Al": 2.87}, "neighbours": {"Sc": "12 Al (8 at 2.87 and 4 at 2.91 Å)", "Ni": "8 Al at 2.45 Å [cube]", "Al1": "8 Al at 2.87 Å and 4 Sc at 2.91 Å [cuboctahedron]", "Al2": "2 Ni at 2.45 Å, 7 Al (1 at 2.64, 2 at 2.87 and 4 at 2.91 Å) and 2 Sc at 2.87 Å"}, "shortest_distances_of_other_pairs_Å": {"Sc–Ni": 3.31}, "lowest_mixture_of_other_formulas": [{"formula": "ScNi3Al9", "space_group": "R32", "share_of_atoms": 0.619, "formation_energy_eV_per_atom": -0.54, "structure_is_by_analogy": true}, {"formula": "ScAl3", "space_group": "Pm-3m", "share_of_atoms": 0.381, "formation_energy_eV_per_atom": -0.481, "structure_is_from": "the Materials Project"}], "energy_above_that_mixture_meV_per_atom": 11}, "structure": {"cell": {"a": 4.12, "c": 6.622}, "sites": [["Sc", "1a", 0, 0, 0], ["Ni", "1b", 0, 0, 0.5], ["Al", "1c", 0.5, 0.5, 0], ["Al", "4i", 0, 0.5, 0.301]], "relaxed_in": "r²SCAN", "before_relaxation": {"source": "a calculated one from the Open Quantum Materials Database", "space_group": "P4/mmm", "cell": {"a": 4.137, "c": 6.661}, "sites": [["Sc", "1a", 0, 0, 0], ["Ni", "1b", 0, 0, 0.5], ["Al", "1c", 0.5, 0.5, 0], ["Al", "4i", 0, 0.5, 0.3002]]}}, "notes_on_the_results": {"notes": ["The relaxed crystal is itself among the listed phases, one built by analogy with a form of ScNiGa₅.", "No lower state came from starting with parallel or opposed spins."]}, "run_times": {"relaxation_and_ground_state": ["The learned potential PET-OMat, first guess at the structure, which DFT may not use (7 atoms): 9 s on 4 vCPUs (Intel Xeon).", "r²SCAN single point, 10 runs: from 6 s (7 atoms, 288 k-points, light settings) to 20 s (14 atoms, 144 k-points, spin-polarised, light settings) on 4 vCPUs (AMD EPYC), summing to 2.0 min.", "r²SCAN relaxation (7 atoms, 384 k-points, 5 steps): 16 s on 4 vCPUs (AMD EPYC).", "r²SCAN single point with band energies (7 atoms, 384 k-points, bands at 186 k-points): 9 s on 4 vCPUs (AMD EPYC).", "Together these used 10 vCPU-minutes."]}}